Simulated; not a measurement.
{"formula": "ZrCo5B2", "space_group": "Immm", "property": "magnetic moments under pressure", "method": {"name": "r²SCAN, from cells of slightly less and more volume with the shape and atoms relaxed, at 0 K", "program": "dft", "known_error": "In our tests of r²SCAN on three strongly magnetic metals, the net moment's fall with pressure was within 12% of the measured one in two of them, but three times too small in YFe₂, and in 29 crystals whose d ln m/d ln V was 1 or more, another meta-GGA found no magnetic order in half, and typically differed by a factor of two in the rest."}, "notes": ["The remaining notes are on the crystal's structure and ground state.", "r²SCAN puts the magnetic metals Cr, Fe and Co too low in energy beside many of their compounds, so one that has been made can seem unstable, most of all where that element is among its competing phases.", "r²SCAN can give a metal moments that are too large, or that the real one lacks, and can choose the wrong order."], "structure": {"cell": {"a": 3.191, "b": 6.398, "c": 8.303}, "sites": [["Zr", "2a", 0, 0, 0], ["Co", "2d", 0.5, 0, 0.5], ["Co", "8l", 0, 0.1903, 0.3457], ["B", "4j", 0.5, 0, 0.2496]], "relaxed_in": "r²SCAN", "starting_structure": "a calculated one from the Alexandria database"}, "values": {"log_moment_slope_with_log_volume": 1.84, "hydrostatic_bulk_modulus_GPa": 210}, "ground_state": {"method": "r²SCAN", "program": "dft", "energy_above_hull_meV_per_atom": 157, "magnetic_order": "ferromagnetic"}, "notes_on_the_results": {"notes": ["With 2% less and more volume (steps of 0.02 in ln V), and the shape and atoms relaxed, in the same magnetic order, the pressure changes by +4.38 and −4.03 GPa, which is a bulk modulus of 210 GPa. Each 1% of volume changes a by 0.17%, b by 0.47% and c by 0.36%.", "The integral of the spin density's size, which is 0.93 μB per atom, changes by −3.73% when squeezed and by +3.61% when stretched, so d ln m/d ln V is 1.84. The net moment changes by −0.204 and +0.199 μB per formula unit."]}, "run_times": {"this_property": ["r²SCAN relaxation in a fixed cell, 6 runs (8 atoms, 1,152 k-points, spin-polarised): from 15 s to 52 s (both of those: 3 steps) on 16 vCPUs, summing to 3.3 min."]}}